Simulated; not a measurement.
{"series": "the step H in the O vacancy → the vacancy + H on a nearby anion, in a cell of charge +1, at the O vacancy of amorphous HfO₂ in a stack of La-doped HfO₂/SiO₂ on Si(001), by its depth at interface 2, the first interface of SiO₂ with HfO₂", "what_changes": "its depth, and with it the local bonds and strain, which differ from site to site", "about": "These values are gathered from the members' own records, and the series may have further members that aren't given here. A pair of members is compared in the methods that have both. The methods disagree on it if two put it in opposite orders, each by more than any stated margin, and it's otherwise too close to tell if one is within that margin. Signs are counted likewise. A percentage is null where the mean size is within the margin. Agreement between methods doesn't show that they're right.", "quantities": [{"quantity": "the barrier from the start, in eV", "methods_and_checks": ["Plane-wave PAW DFT, with waves that fade out about a cutoff of 510 eV and end at 561, the one k-point (¼, ¼, ¼) and 0.01 eV of Gaussian smearing. A learned potential proposed each route, and r²SCAN and HSE06 each relaxed its ends and its elastic band, unless a member's note says otherwise. The other hybrids are single points on HSE06's path, and the other functionals on r²SCAN's. Each member has its own lowest route, so the partner atoms can differ, as well as what the series changes. A route has a start and an end. Each is this route's own local minimum, with the reactants or the products side by side, and their lowest form can lie well under it. Against 10 measured activation energies of H₂'s reaction with dangling bonds and of the H's loss, with zero-point terms, HSE06 was 0.35 eV off on average (16% of their size). That missed our marks, but beat predicting no change between like cases. The others' mean misses were: HISS 0.36 eV (17%), r²SCAN 0.39 eV (18%). At the Si and Ge of a channel, its barriers counted from H₂ in the gas were on average 0.33 eV too low (21%), and its energies to free an H atom 0.48 eV too high (18%). Some of the measured barriers count from H₂ dissolved in the oxide, which could move that first error by 0.1 eV (6%) either way. Those are all in Si, SiGe, SiC or SiO₂, and no other material's, passivant's or step's energy was checked."], "members": [{"member": "at a depth of 0.2 Å (O176, which was bonded to two La and one Si)", "HSE06": 1.76, "HISS": 1.94, "r²SCAN": 1.81}, {"member": "at a depth of 1.0 Å (O231, which was bonded to two Hf and one Si)", "note": "In HSE06 the program warned that an end may lie above its minimum, which would make the barrier from it too low. In HSE06 an atom over 5 Å away moves by over 0.4 Å between the ends, so the energies may include a change in the stack itself. In HSE06 the path dips at least 0.12 eV under its start on that side of the top, so the barrier from that dip is higher. The two paths differ in whether O150–Hf255, O198–Hf242, O226–Hf243, O278–Hf279, Hf197–O222 and O226–Hf265 change, so some of the functionals' spread may come from that.", "HSE06": 1.3, "HISS": 1.48, "r²SCAN": 1.55}, {"member": "at a depth of 1.8 Å (O267, which was bonded to two Hf and two La)", "note": "In r²SCAN another route's end, with the products placed otherwise, lies 0.29 eV under this one's, so the barrier from there is that much higher. The two paths differ in whether O198–Hf242, O198–Hf251, O123–Hf265 and Hf255–O278 change, so some of the functionals' spread may come from that.", "HSE06": 3.14, "HISS": 3.33, "r²SCAN": 3.15}, {"member": "at a depth of 4.8 Å (O229, which was bonded to three Hf)", "note": "In r²SCAN another route's end, with the products placed otherwise, lies 0.06 eV under this one's, so the barrier from there is that much higher.", "HSE06": 2.81, "HISS": 3.03, "r²SCAN": 2.71}], "agreement": {"margin": 0.05, "all methods": {"on_each_member's_sign": {"agree": 4, "disagree": 0}, "on_each_pair's_order": {"agree": 6, "disagree": 0}}, "HISS against HSE06": {"on_each_member's_sign": {"agree": 4, "disagree": 0}, "on_each_pair's_order": {"agree": 6, "disagree": 0}, "mean_difference": 0.192, "mean_absolute_difference_as_percent_of_the_mean_size": 8.5, "mean_absolute_difference_in_changes_between_members_as_percent_of_their_mean_size": 2.0}, "r²SCAN against HSE06": {"on_each_member's_sign": {"agree": 4, "disagree": 0}, "on_each_pair's_order": {"agree": 6, "disagree": 0}, "mean_difference": 0.0525, "mean_absolute_difference_as_percent_of_the_mean_size": 4.6, "mean_absolute_difference_in_changes_between_members_as_percent_of_their_mean_size": 16.6}}}, {"quantity": "the reverse barrier, in eV", "methods_and_checks": ["Plane-wave PAW DFT, with waves that fade out about a cutoff of 510 eV and end at 561, the one k-point (¼, ¼, ¼) and 0.01 eV of Gaussian smearing. A learned potential proposed each route, and r²SCAN and HSE06 each relaxed its ends and its elastic band, unless a member's note says otherwise. The other hybrids are single points on HSE06's path, and the other functionals on r²SCAN's. Each member has its own lowest route, so the partner atoms can differ, as well as what the series changes. A route has a start and an end. Each is this route's own local minimum, with the reactants or the products side by side, and their lowest form can lie well under it. Against 10 measured activation energies of H₂'s reaction with dangling bonds and of the H's loss, with zero-point terms, HSE06 was 0.35 eV off on average (16% of their size). That missed our marks, but beat predicting no change between like cases. The others' mean misses were: HISS 0.36 eV (17%), r²SCAN 0.39 eV (18%). At the Si and Ge of a channel, its barriers counted from H₂ in the gas were on average 0.33 eV too low (21%), and its energies to free an H atom 0.48 eV too high (18%). Some of the measured barriers count from H₂ dissolved in the oxide, which could move that first error by 0.1 eV (6%) either way. Those are all in Si, SiGe, SiC or SiO₂, and no other material's, passivant's or step's energy was checked."], "members": [{"member": "at a depth of 0.2 Å (O176, which was bonded to two La and one Si)", "HSE06": 0.13, "HISS": 0.15, "r²SCAN": 0.06}, {"member": "at a depth of 1.0 Å (O231, which was bonded to two Hf and one Si)", "note": "In HSE06 the program warned that an end may lie above its minimum, which would make the barrier from it too low. In HSE06 an atom over 5 Å away moves by over 0.4 Å between the ends, so the energies may include a change in the stack itself. In HSE06 the path dips at least 0.12 eV under its start on that side of the top, so the barrier from that dip is higher. The two paths differ in whether O150–Hf255, O198–Hf242, O226–Hf243, O278–Hf279, Hf197–O222 and O226–Hf265 change, so some of the functionals' spread may come from that.", "HSE06": 0.66, "HISS": 0.73, "r²SCAN": 0.53}, {"member": "at a depth of 1.8 Å (O267, which was bonded to two Hf and two La)", "note": "In r²SCAN another route's end, with the products placed otherwise, lies 0.29 eV under this one's, so the barrier from there is that much higher. The two paths differ in whether O198–Hf242, O198–Hf251, O123–Hf265 and Hf255–O278 change, so some of the functionals' spread may come from that.", "HSE06": 0.69, "HISS": 0.74, "r²SCAN": 0.69}, {"member": "at a depth of 4.8 Å (O229, which was bonded to three Hf)", "note": "In r²SCAN another route's end, with the products placed otherwise, lies 0.06 eV under this one's, so the barrier from there is that much higher.", "HSE06": 0.65, "HISS": 0.77, "r²SCAN": 0.51}], "agreement": {"margin": 0.05, "all methods": {"on_each_member's_sign": {"agree": 4, "disagree": 0}, "on_each_pair's_order": {"agree": 3, "disagree": 0, "too_close_to_tell": 3}}, "HISS against HSE06": {"on_each_member's_sign": {"agree": 4, "disagree": 0}, "on_each_pair's_order": {"agree": 3, "disagree": 0, "too_close_to_tell": 3}, "mean_difference": 0.065, "mean_absolute_difference_as_percent_of_the_mean_size": 12.2, "mean_absolute_difference_in_changes_between_members_as_percent_of_their_mean_size": 18.9}, "r²SCAN against HSE06": {"on_each_member's_sign": {"agree": 4, "disagree": 0}, "on_each_pair's_order": {"agree": 3, "disagree": 0, "too_close_to_tell": 3}, "mean_difference": -0.085, "mean_absolute_difference_as_percent_of_the_mean_size": 16.0, "mean_absolute_difference_in_changes_between_members_as_percent_of_their_mean_size": 28.4}}}, {"quantity": "the reaction energy, in eV", "methods_and_checks": ["Plane-wave PAW DFT, with waves that fade out about a cutoff of 510 eV and end at 561, the one k-point (¼, ¼, ¼) and 0.01 eV of Gaussian smearing. A learned potential proposed each route, and r²SCAN and HSE06 each relaxed its ends and its elastic band, unless a member's note says otherwise. The other hybrids are single points on HSE06's path, and the other functionals on r²SCAN's. Each member has its own lowest route, so the partner atoms can differ, as well as what the series changes. A route has a start and an end. Each is this route's own local minimum, with the reactants or the products side by side, and their lowest form can lie well under it. Against 10 measured activation energies of H₂'s reaction with dangling bonds and of the H's loss, with zero-point terms, HSE06 was 0.35 eV off on average (16% of their size). That missed our marks, but beat predicting no change between like cases. The others' mean misses were: HISS 0.36 eV (17%), r²SCAN 0.39 eV (18%). At the Si and Ge of a channel, its barriers counted from H₂ in the gas were on average 0.33 eV too low (21%), and its energies to free an H atom 0.48 eV too high (18%). Some of the measured barriers count from H₂ dissolved in the oxide, which could move that first error by 0.1 eV (6%) either way. Those are all in Si, SiGe, SiC or SiO₂, and no other material's, passivant's or step's energy was checked."], "members": [{"member": "at a depth of 0.2 Å (O176, which was bonded to two La and one Si)", "HSE06": 1.63, "HISS": 1.8, "r²SCAN": 1.75}, {"member": "at a depth of 1.0 Å (O231, which was bonded to two Hf and one Si)", "note": "In HSE06 the program warned that an end may lie above its minimum, which would make the barrier from it too low. In HSE06 an atom over 5 Å away moves by over 0.4 Å between the ends, so the energies may include a change in the stack itself. In HSE06 the path dips at least 0.12 eV under its start on that side of the top, so the barrier from that dip is higher. The two paths differ in whether O150–Hf255, O198–Hf242, O226–Hf243, O278–Hf279, Hf197–O222 and O226–Hf265 change, so some of the functionals' spread may come from that.", "HSE06": 0.64, "HISS": 0.74, "r²SCAN": 1.03}, {"member": "at a depth of 1.8 Å (O267, which was bonded to two Hf and two La)", "note": "In r²SCAN another route's end, with the products placed otherwise, lies 0.29 eV under this one's, so the barrier from there is that much higher. The two paths differ in whether O198–Hf242, O198–Hf251, O123–Hf265 and Hf255–O278 change, so some of the functionals' spread may come from that.", "HSE06": 2.45, "HISS": 2.59, "r²SCAN": 2.45}, {"member": "at a depth of 4.8 Å (O229, which was bonded to three Hf)", "note": "In r²SCAN another route's end, with the products placed otherwise, lies 0.06 eV under this one's, so the barrier from there is that much higher.", "HSE06": 2.15, "HISS": 2.27, "r²SCAN": 2.19}], "agreement": {"margin": 0.05, "all methods": {"on_each_member's_sign": {"agree": 4, "disagree": 0}, "on_each_pair's_order": {"agree": 6, "disagree": 0}}, "HISS against HSE06": {"on_each_member's_sign": {"agree": 4, "disagree": 0}, "on_each_pair's_order": {"agree": 6, "disagree": 0}, "mean_difference": 0.132, "mean_absolute_difference_as_percent_of_the_mean_size": 7.7, "mean_absolute_difference_in_changes_between_members_as_percent_of_their_mean_size": 3.9}, "r²SCAN against HSE06": {"on_each_member's_sign": {"agree": 4, "disagree": 0}, "on_each_pair's_order": {"agree": 6, "disagree": 0}, "mean_difference": 0.138, "mean_absolute_difference_as_percent_of_the_mean_size": 8.0, "mean_absolute_difference_in_changes_between_members_as_percent_of_their_mean_size": 21.0}}}]}